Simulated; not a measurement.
{"formula": "CsFeMo2O8", "space_group": "P-3", "property": "relaxed structure and formation energy", "method": {"name": "r²SCAN+U (U = 2.5 eV on Fe and 2.7 eV on Mo)", "program": "dft", "known_error": "On oxides and halides with a U in our tests, it missed measured formation enthalpies by 0.03 eV per atom and volumes by 1% on average. Its competing phases and elements may have used any of our builds. Put on one zero, their energies agreed within 0.13 meV per atom in nine of ten, but about one magnetic run in fifty ended in another state."}, "notes": ["The hull is built from a list of measured and predicted phases of these elements, in the same method. Most of those were relaxed by a learned potential and then loosely by DFT, which in a few left the potential's cell as it was.", "The energies of the metals with a U, and of O₂, F₂ and Cl₂, each have a shift that is fitted to measured formation enthalpies.", "A label such as O1 counts that element's sites, in the structure's order.", "The formation energy is relative to bcc Cs, Fe's fitted energy, Mo's fitted energy and O₂'s fitted energy.", "Its gap is called direct or indirect in the zone of the magnetic cell, which is twice as large as the crystal's primitive cell and folds its bands.", "In our tests on oxides, the gap in r²SCAN with a U missed measured ones by 0.5 eV on average, and was about as often too wide as too narrow.", "r²SCAN+U can choose the wrong magnetic order, or give one to a crystal that really has none."], "structure": {"cell": {"a": 5.567, "c": 8.219}, "sites": [["Cs", "1a", 0, 0, 0], ["Fe", "1b", 0, 0, 0.5], ["Mo", "2d", "1/3", "2/3", 0.2928], ["O", "2d", "1/3", "2/3", 0.083], ["O", "6g", 0.0882, 0.3248, 0.3577]], "relaxed_in": "r²SCAN+U (U = 2.5 eV on Fe and 2.7 eV on Mo)", "before_relaxation": {"source": "a calculated one from the Materials Project", "space_group": "P-3", "cell": {"a": 5.7, "c": 8.34}, "sites": [["Cs", "1a", 0, 0, 0], ["Fe", "1b", 0, 0, 0.5], ["Mo", "2d", "1/3", "2/3", 0.2928], ["O", "2d", "1/3", "2/3", 0.0827], ["O", "6g", 0.1015, 0.3237, 0.3573]]}}, "values": {"formation_energy_eV_per_atom": -1.997, "energy_above_hull_meV_per_atom": 0, "band_gap_eV": 2.98, "gap_is_direct": false, "least_direct_gap_eV": 2.99, "density_g_per_cm3": 3.83, "volume_Å3_per_atom": 18.38, "magnetic_order": "antiferromagnetic", "kind_of_order_is_decided_in_this_method": true, "net_moment_μB_per_formula_unit": 0.0, "dimensions_of_bonding": 3, "is_polar": false, "nearest_neighbours_Å": {"Mo–O": 1.72, "Fe–O": 2.0, "Cs–O": 3.29}, "neighbours": {"Cs": "12 O (6 at 3.29 and 6 at 3.36 Å)", "Fe": "6 O at 2.00 Å [FeO₆ octahedron]", "Mo": "4 O (1 at 1.72 and 3 at 1.78 Å) [MoO₄ tetrahedron]", "O1": "1 Mo at 1.72 Å and 3 Cs at 3.29 Å", "O2": "1 Mo at 1.78 Å, 1 Fe at 2.00 Å (Mo–O–Fe 149°) and 1 Cs at 3.36 Å"}, "shortest_distances_of_other_pairs_Å": {"Fe–Mo": 3.64}, "lowest_mixture_of_other_formulas": [{"formula": "Cs2Mo3O10", "space_group": "C2/c", "share_of_atoms": 0.625, "formation_energy_eV_per_atom": -2.094, "structure_is_from": "the Materials Project"}, {"formula": "Fe2Mo3O12", "space_group": "Pbcn", "share_of_atoms": 0.236, "formation_energy_eV_per_atom": -1.854, "structure_is_from": "the Materials Project"}, {"formula": "Fe2O3", "space_group": "R-3c", "share_of_atoms": 0.139, "formation_energy_eV_per_atom": -1.703, "structure_is_from": "the Materials Project"}], "energy_above_that_mixture_meV_per_atom": -14}, "measured": ["The measured magnetic order is antiferromagnetic, with moments turned by 180° between neighbouring layers, at low temperature (quoted by Amuneke et al., Chemistry of Materials, 2014).", "The measured Néel temperature is 4.5 K (quoted by Amuneke et al., Chemistry of Materials, 2014).", "A real order can be non-collinear, or repeat over a longer distance than any of the few arrangements that are calculated."], "notes_on_the_results": {"notes": ["DFT reaches this structure both by itself and after a learned potential has taken the relaxation's first steps. No distortion of lower symmetry was looked for, except any that an order of spins or orbitals brings, so the crystal may be unstable against one.", "Through its 6 O, Fe shares corners with 6 Mo. Through its 4 O, Mo shares corners with 3 Fe. That count leaves out Cs.", "Another structure of this formula, one from the Materials Project in space group P-3m1, lies 2 meV per atom above the crystal, which counts as a tie, and its volume is about 4% larger.", "The relaxed crystal is itself among the listed phases, one from the Materials Project, and the Materials Project or the COD lists a sample in its space group.", "Occupations of the d shells' natural orbitals, out of 1 for each spin, with U = 2.5 eV on Fe and 2.7 eV on Mo: Fe, majority 0.99 × 3, 0.98 × 2 and minority 0.23 × 2, 0.09, 0.08 × 2; Mo, 0.41, 0.40 × 2, 0.39, 0.38 in both spins."]}, "run_times": {"relaxation_and_ground_state": ["The learned potential PET-OMat, first guess at the structure, which DFT may not use (12 atoms): 11 s on 4 vCPUs (AMD EPYC).", "r²SCAN+U single point, 4 runs (12 atoms, spin-polarised): from 8 s (48 k-points, light settings) to 11 s (48 k-points) on 4 vCPUs (AMD EPYC), summing to 38 s.", "r²SCAN+U single point, 6 runs (spin-polarised): from 6 s (24 atoms, 32 k-points, light settings) to 34 s (24 atoms, 96 k-points) on 16 vCPUs (AMD EPYC), summing to 80 s.", "r²SCAN+U relaxation (12 atoms, 48 k-points, spin-polarised, 8 steps): 10 s on 16 vCPUs (AMD EPYC).", "r²SCAN+U relaxation (12 atoms, 24 k-points, spin-polarised, 5 steps): 16 s on 4 vCPUs (AMD EPYC).", "r²SCAN+U single point, 2 runs (12 atoms, 48 k-points): 5 s (light settings) and 26 s (spin-polarised) on 4 vCPUs.", "r²SCAN+U single point with band energies, 2 runs (24 atoms, 96 k-points, spin-polarised): 54 s (bands at 124 k-points) and 63 s (bands at 68 k-points) on 16 vCPUs.", "Together these used 62 vCPU-minutes."]}}